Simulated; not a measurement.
{"formula": "LiCdSb", "space_group": "F-43m", "property": "lattice thermal conductivity", "of": {"temperature_K": 600}, "method": {"name": "the phonons' Boltzmann equation with three-phonon, four-phonon and isotope scattering, and wave-like tunnelling between branches, on forces from r²SCAN+rVV10", "program": "The DFT code, phono3py 4.13 and FourPhonon 1.3, with our own scripts for the force constants", "known_error": "In our tests near 300 K, some in PBEsol, crystals that were too anharmonic for this method or had imaginary modes came out at 0.3 to 4 times the measured value."}, "notes": ["The crystal is taken as perfectly ordered, and any mixing of its elements on one kind of site, as in a solid solution, would usually lower the conductivity, and greatly if their masses differ widely.", "Wavevectors q are in the reciprocal axes of the conventional cell.", "The values leave out spin–orbit coupling.", "The remaining notes are on the crystal's structure and ground state.", "Without spin–orbit coupling, a narrow gap in r²SCAN+rVV10 of a compound of Sb, Te, Hg or Tl can be too wide as well as too narrow.", "With spin–orbit coupling a gap in r²SCAN+rVV10 is usually too narrow, so it needn't be nearer the real one than the gap without."], "caution": "Some of these results are doubtful; see the notes after them.", "structure": {"cell": {"a": 6.648}, "sites": [["Li", "4a", 0, 0, 0], ["Cd", "4b", 0.5, 0.5, 0.5], ["Sb", "4c", 0.25, 0.25, 0.25]], "relaxed_in": "r²SCAN+rVV10", "starting_structure": "a calculated one from the Open Quantum Materials Database"}, "values": {"conductivity_W_per_m_K": null}, "ground_state": {"method": "r²SCAN+rVV10", "program": "dft", "energy_above_hull_meV_per_atom": 0, "magnetic_order": "none"}, "notes_on_the_results": {"notes": ["The conductivity isn't settled, since in displacements as large as thermal motion's at 600 K the cubic forces are 38.7% of the harmonic ones, and we trust force constants of the lattice at rest only up to 30%. The fitted force constants give no imaginary phonon.", "Its phonons' widths are on average 10.2% of their frequencies, where we trust this perturbation theory only up to 8%. Without four-phonon scattering, whose calculated rates are unsure once they are so high, the mean width would be 2.0%. The solution itself came to 1.91 W/(m K), as a mean over directions. That and the figures below may be far off, and count as no values. In our tests, crystals that were too anharmonic mostly came out at 0.4 to 0.9 times their measured conductivities, but CuI at 4 times. The force constants were fitted to the forces in 78 randomly displaced supercells, with Born charges found by perturbation theory with r²SCAN.", "The heat capacity is 1.67 MJ/(m³ K). In displacements as large as classical thermal motion's, the cubic forces are 39% of the harmonic ones. The strongest bonds set that figure, which says little of a loosely held atom. Over all the modes, most of which carry little heat, the phonons' widths are on average 10.2% of their frequencies, and would be 2.0% without four-phonon scattering. Four-phonon collisions make 27% of the scattering of those that carry the heat.", "Half of the heat is carried by phonons below 35 cm⁻¹, and nine tenths below 60, in a spectrum that reaches 281 and whose widest gap runs from 147 to 242. Half is carried by free paths of over 30 nm, in modes that hold 0.74% of the heat capacity. Half is carried by phonons that are faster than 1.9 km/s, and half by those that live longer than 11 ps. These medians follow whichever modes still carry the heat, so more scattering can raise them.", "By frequency, 21% of the heat is carried below 20 cm⁻¹, and from there, in steps of 10 cm⁻¹, the shares are 16, 21, 16, 16, 4 and 2%, with 4% above 80. By branch, counted from the lowest at each wavevector, the first 6 carry 27, 32, 39, 2, 0 and 0%, and the other 3 together 0%.", "These are the 8 modes with the largest shares of the heat on this mesh of 4,913 wavevectors, each with its number of equivalent wavevectors, its frequency, speed and lifetime, and their joint share: branch 3 at q = (1/17, 1/17, 1/17), ×8, 20 cm⁻¹, 3.9 km/s, 46 ps, 6.3%; branch 3 at q = (2/17, 0, 0), ×6, 21 cm⁻¹, 3.5 km/s, 69 ps, 5.3%; branch 3 at q = (3/17, 1/17, 1/17), ×24, 35 cm⁻¹, 3.5 km/s, 21 ps, 4.9%; branch 3 at q = (2/17, 2/17, 0), ×12, 31 cm⁻¹, 3.5 km/s, 24 ps, 3.1%; branch 1 at q = (3/17, 1/17, 1/17), ×24, 20 cm⁻¹, 2.0 km/s, 34 ps, 2.8%; branch 1 at q = (1/17, 1/17, 1/17), ×8, 10 cm⁻¹, 1.9 km/s, 81 ps, 2.7%; branch 2 at q = (1/17, 1/17, 1/17), ×8, 10 cm⁻¹, 1.9 km/s, 81 ps, 2.7%; branch 1 at q = (2/17, 2/17, 0), ×12, 15 cm⁻¹, 1.8 km/s, 67 ps, 2.2%. The modes nearest Γ also stand for the longer waves that the mesh misses, so their shares, and those of the lowest frequencies, depend on the mesh. The four-phonon rates are sampled at random, so the lifetime and share of a mode that is scattered mostly that way can be far off.", "It would be 43% higher without four-phonon scattering, 1% higher with one isotope of each element, and 1% lower by relaxation times, which treat every collision as resisting the flow. Tunnelling between modes gives 5% of it, or 0.09 W/(m K), which is left out of the shares of the heat above. Our own correction for the longest sound waves, which phono3py's mesh samples poorly, gives 11% of the conductivity. In grains of 100 nm, whose walls scatter every phonon, it is 1.34 W/(m K), or 70% as much. That includes 0.09 W/(m K) of tunnelling, which was calculated again with the walls' scattering added to the modes' widths. Of the heat in those grains, tunnelling aside, half is carried below 42 cm⁻¹ and nine tenths below 65, and the lowest three branches carry 97%. Tunnelling isn't calculated again for the mean values without four-phonon scattering and with one isotope of each element, but is held at 0.09 W/(m K).", "By the fitted force constants, the lowest optical mode at Γ is 131 cm⁻¹, with 53% of its kinetic energy on Cd and 47% on Sb; and the lowest mode of the waves that double the cell, at L, is 34 cm⁻¹, moving the atoms mostly across the wavevector, with 51% of its kinetic energy on Cd and 47% on Sb. Under 40 cm⁻¹ the fit can be off by tens of cm⁻¹, and can hide a weak instability. A mode can be low because its atoms are heavy, so these shares needn't show which atom is held most loosely.", "At 600 K its phonons are strongly damped. Heat then also shifts their frequencies, which is left out, and can change the value by a third or more.", "A separate calculation of its harmonic spectrum, by frozen waves, found no imaginary mode at its own wavevectors."]}, "run_times": {"this_property": ["Drawing of randomly displaced supercells: 1 s on 4 vCPUs (AMD EPYC).", "r²SCAN+rVV10 single point, 66 runs: from 9 s (27 atoms, 8 k-points) to 3.2 min (30 atoms, 3×3×3 k-mesh) on 4 vCPUs, summing to 23 min.", "r²SCAN+rVV10 single point (30 atoms, 30 k-points): 3 s on one H100 GPU.", "r²SCAN+rVV10 single point, 15 runs: from 6 s to 17 s (both of those: 27 atoms, 16 k-points) on 16 vCPUs, summing to 2.4 min.", "r²SCAN DFPT permittivity and Born charges with their ground state (3 atoms, 7×7×7 k-mesh, further k-points of its own for the field's response): 22 s on 4 vCPUs (AMD EPYC).", "phono3py and FourPhonon, phonon Boltzmann transport with three-phonon scattering and randomly sampled four-phonon processes, after a fit of force constants to given forces (3 atoms, 4,913 three-phonon q-points): 71 s on 16 vCPUs (Intel Xeon).", "Together these used 2.5 vCPU-hours and 3 s of an H100."]}}